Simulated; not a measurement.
{"formula": "Hf4SnC2Te", "space_group": "P-6m2", "property": "electric field gradients and quadrupole couplings", "method": {"name": "r²SCAN", "program": "dft", "known_error": "In our tests on 74 crystals, 83 quadrupole couplings of various elements lay typically 10% from the measured ones, and within 25% four times in five, though small ones can be far off."}, "notes": ["The gradients are for atoms at rest. Vzz is the tensor's principal value of largest size. A coupling is the size of eQVzz/h, for the isotope's tabulated quadrupole moment Q (Stone, IAEA, INDC(NDS)-0833, 2021). A site's number counts its element's sites in the structure's order.", "Spin–orbit coupling is left out, which can move the gradients at and beside Hf, Sn and Te. In our tests it moved some heavy elements' by next to nothing, and Bi's in Bi₂Se₃ by over half."], "caution": "Some of these results are doubtful; see the notes after them.", "values": {"sites": {"Hf1": {"Vzz_1e21_V_per_m2": 8.64, "asymmetry": 0.0, "Vzz_axis": "along c", "isotope": "177Hf", "quadrupole_coupling_size_MHz": 704, "highest_NQR_line_MHz": 151}, "Hf2": {"Vzz_1e21_V_per_m2": 7.68, "asymmetry": 0.0, "Vzz_axis": "along c", "isotope": "177Hf", "quadrupole_coupling_size_MHz": 626, "highest_NQR_line_MHz": 134}, "Sn": {"Vzz_1e21_V_per_m2": -29.2, "asymmetry": 0.0}, "C": {"Vzz_1e21_V_per_m2": 0.1, "asymmetry": 0.0}, "Te": {"Vzz_1e21_V_per_m2": 16.4, "asymmetry": 0.0}}}, "structure": {"cell": {"a": 3.431, "c": 13.722}, "sites": [["Hf", "2g", 0, 0, 0.3437], ["Hf", "2h", "1/3", "2/3", 0.171], ["Sn", "1a", 0, 0, 0], ["C", "2i", "2/3", "1/3", 0.2569], ["Te", "1d", "1/3", "2/3", 0.5]], "relaxed_in": "r²SCAN", "starting_structure": "a calculated one from the Open Quantum Materials Database"}, "ground_state": {"method": "r²SCAN", "program": "dft", "energy_above_hull_meV_per_atom": 51, "magnetic_order": "none"}, "notes_on_the_results": {"notes": ["At Sn, C and Te, a coarser mesh of k-points may change the gradient by up to a quarter, or by 0.04 × 10²¹ V/m² where it is small."]}, "run_times": {"this_property": ["r²SCAN single point with electric field gradients (8 atoms, 3,456 k-points): 23 s on 16 vCPUs (AMD EPYC).", "r²SCAN single point with electric field gradients (8 atoms, 1,805 k-points): 36 s on 4 vCPUs (AMD EPYC).", "Together these used 8.5 vCPU-minutes."]}}